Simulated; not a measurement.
{"formula": "Ba2PdAg3Sn4", "space_group": "P-4m2", "property": "Mössbauer parameters", "of": {"nucleus": "119Sn"}, "method": {"name": "r²SCAN", "program": "dft", "known_error": "In our tests its isomer shifts missed 27 measured ones by 0.12 mm/s on average, and its splittings were typically a quarter off, and too large for tin(II)."}, "notes": ["The parameters are for atoms at rest. Velocities are for the γ ray of 23.87 keV. The splitting has the sign of eQVzz, for the excited level's tabulated quadrupole moment Q of −132 mb (Stone, IAEA, INDC(NDS)-0833, 2021). A site's number counts its element's sites in the structure's order.", "The isomer shift is against CaSnO₃ or SnO₂, from the density at the nucleus by a straight line that is fitted to the measured shifts of 27 sites. How well it ranks similar crystals hasn't been tested.", "Spin–orbit coupling is left out, which can move the gradients at and beside Sn. In our tests it moved some heavy elements' by next to nothing, and Bi's in Bi₂Se₃ by over half."], "structure": {"cell": {"a": 4.823, "c": 11.322}, "sites": [["Ba", "2g", 0, 0.5, 0.243], ["Pd", "1a", 0, 0, 0], ["Ag", "1b", 0.5, 0.5, 0], ["Ag", "2g", 0, 0.5, 0.6376], ["Sn", "1c", 0.5, 0.5, 0.5], ["Sn", "1d", 0, 0, 0.5], ["Sn", "2g", 0, 0.5, 0.8851]], "relaxed_in": "r²SCAN", "starting_structure": "a calculated one from the Alexandria database"}, "values": {"sites": {"Sn1": {"isomer_shift_mm_per_s": 2.25, "quadrupole_splitting_mm_per_s": 1.48, "Vzz_1e21_V_per_m2": -17.9, "asymmetry": 0, "Vzz_axis": "along c"}, "Sn2": {"isomer_shift_mm_per_s": 2.25, "quadrupole_splitting_mm_per_s": 1.44, "Vzz_1e21_V_per_m2": -17.4, "asymmetry": 0, "Vzz_axis": "along c"}, "Sn3": {"isomer_shift_mm_per_s": 1.91, "quadrupole_splitting_mm_per_s": -0.23, "Vzz_1e21_V_per_m2": 2.66, "asymmetry": 0.52, "Vzz_axis": "along c (towards a neighbouring Ag)"}}, "mean_isomer_shift_mm_per_s": 2.08}, "ground_state": {"method": "r²SCAN", "program": "dft", "energy_above_hull_meV_per_atom": 38, "magnetic_order": "none"}, "notes_on_the_results": {"notes": ["At Sn3, a coarser mesh of k-points changes the quadrupole splitting by 0.02 mm/s.", "By Löwdin's projections, Sn1's valence shell holds 1.56 s and 2.84 p electrons, of which the p orbital along the axis of Vzz holds 1.12 electrons, and the two across it 0.86 each on average; Sn2's valence shell holds 1.56 s and 2.85 p electrons, of which the p orbital along the axis of Vzz holds 1.12 electrons, and the two across it 0.87 each on average; Sn3's valence shell holds 1.46 s and 3.01 p electrons, of which the p orbital along the axis of Vzz holds 1.00 electrons, and the two across it 1.00 each on average. These counts move charge from anions to cations, so they compare only between sites with like neighbours, and to about 0.03 electron. In our tests such counts followed large changes of a gradient, but not always those of about 10%. In a few test crystals an s electron was worth about +3.6 mm/s of shift, and a p electron −0.4."]}, "run_times": {"this_property": ["r²SCAN single point with electric field gradients, 2 runs (10 atoms): 13 s (726 k-points) and 28 s (1,440 k-points) on 16 vCPUs (AMD EPYC).", "r²SCAN single point (10 atoms, 300 k-points): 44 s on 4 vCPUs (AMD EPYC).", "Together these used 14 vCPU-minutes."]}}